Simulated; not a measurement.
{"series": "Capture at the (0/-1) level of O_i in SiGe, ordered as zinc blende (the real alloy is random), alone and with a neighbouring defect", "what_changes": "the neighbour", "about": "These values are gathered from the members' own records, and the series may have further members that aren't given here. A pair of members is compared in the methods that have both. The methods disagree on it if two put it in opposite orders, each by more than any stated margin, and it's otherwise too close to tell if one is within that margin. Signs are counted likewise. A percentage is null where the mean size is within the margin. Agreement between methods doesn't show that they're right.", "quantities": [{"quantity": "the level above the valence band, in eV", "methods_and_checks": ["DFT, in supercells of 120 to 224 sites, with the screened hybrid HSE06, r²SCAN with 1/ε∞ of exact exchange (DD-r²SCAN), the middle-range hybrid HISS and plain r²SCAN. Each has its own band edges and its own curves, along the line between the two charges' minima. A small v is a vacancy. HSE06's levels passed their lab check, missing 55 measured ones, mostly in Si, Ge and GaN, by 0.13 eV on average (10% of the gap), while HISS's and r²SCAN's failed it. HSE06's differences within a host missed by 0.14 eV, nearly their own mean size, its only three in oxides were about 0.4 eV too shallow, and no gate oxide or silicon nitride was checked."], "members": [{"member": "v_Ge–O_i", "note": "Its own record has further notes.", "HSE06": 0.65, "DD-r²SCAN": 0.58, "HISS": 0.76, "r²SCAN": 0.43}, {"member": "v_Si–O_i", "note": "Its own record has further notes. The search for starts, in HSE06 or r²SCAN, met a state well under its own lowest v_Si–O_i(0), at this charge or another, in which the host had rearranged further or another defect had formed. That state wasn't taken as a start. The search for starts, in HSE06 or r²SCAN, met a state well under its own lowest v_Si–O_i(-1), at this charge or another, in which the host had rearranged further or another defect had formed. That state wasn't taken as a start.", "HSE06": 0.51, "DD-r²SCAN": 0.46, "HISS": 0.65, "r²SCAN": 0.33}, {"member": "H_i–O_i", "note": "0 is never the stable charge. Its own record has further notes.", "HSE06": 0.47, "DD-r²SCAN": 0.44, "HISS": 0.73}, {"member": "F_i–O_i", "note": "0 is never the stable charge.", "HSE06": 0.21, "r²SCAN": 0.03}]}, {"quantity": "the mean of the two charges' relaxation energies, in eV", "methods_and_checks": ["DFT, in supercells of 120 to 224 sites, with the screened hybrid HSE06, r²SCAN with 1/ε∞ of exact exchange (DD-r²SCAN), the middle-range hybrid HISS and plain r²SCAN. Each has its own band edges and its own curves, along the line between the two charges' minima. A small v is a vacancy. These missed their lab check: 20 in HSE06, mostly in GaN, were too large by 0.17 eV on average (53% of their mean), as an offset and not a factor, though changes within a host were good to 28%."], "members": [{"member": "v_Ge–O_i", "note": "Its own record has further notes.", "HSE06": 0.17, "DD-r²SCAN": 0.14, "HISS": 0.18, "r²SCAN": 0.12}, {"member": "v_Si–O_i", "note": "Its own record has further notes.", "HISS": 0.14, "r²SCAN": 0.08}, {"member": "H_i–O_i", "note": "0 is never the stable charge. Its own record has further notes. DD-r²SCAN's and r²SCAN's rest on an extended curve.", "HSE06": 0.41, "DD-r²SCAN": 0.41, "HISS": 0.5, "r²SCAN": 0.34}, {"member": "F_i–O_i", "note": "0 is never the stable charge. HSE06's, DD-r²SCAN's, HISS's and r²SCAN's rest on an extended curve.", "HSE06": 0.38, "DD-r²SCAN": 0.36, "HISS": 0.5}]}, {"quantity": "the classical barrier to capturing an electron, in eV, where the level is in the gap and the curves give one under 2.5", "methods_and_checks": ["DFT, in supercells of 120 to 224 sites, with the screened hybrid HSE06, r²SCAN with 1/ε∞ of exact exchange (DD-r²SCAN), the middle-range hybrid HISS and plain r²SCAN. Each has its own band edges and its own curves, along the line between the two charges' minima. A small v is a vacancy. These missed their lab check: half of 16 in HSE06 were 0.12 to 2.3 eV where the measured activation energy is under 0.09, so a high one doesn't show that the real capture is slow."], "members": [{"member": "v_Ge–O_i", "note": "Its own record has further notes. DD-r²SCAN's and HISS's rest on an extended curve."}, {"member": "v_Si–O_i", "note": "Its own record has further notes. HSE06's, DD-r²SCAN's and r²SCAN's rest on an extended curve."}, {"member": "H_i–O_i", "note": "0 is never the stable charge. Its own record has further notes. r²SCAN's rests on an extended curve.", "HSE06": 0.02, "DD-r²SCAN": 0.04, "HISS": 0.01, "r²SCAN": 0.01}, {"member": "F_i–O_i", "note": "0 is never the stable charge. HSE06's, DD-r²SCAN's and r²SCAN's rest on an extended curve.", "HSE06": 0.09, "HISS": 0.09, "r²SCAN": 0.09}]}, {"quantity": "the classical barrier to capturing a hole, in eV, where the level is in the gap and the curves give one under 2.5", "methods_and_checks": ["DFT, in supercells of 120 to 224 sites, with the screened hybrid HSE06, r²SCAN with 1/ε∞ of exact exchange (DD-r²SCAN), the middle-range hybrid HISS and plain r²SCAN. Each has its own band edges and its own curves, along the line between the two charges' minima. A small v is a vacancy. These missed their lab check: half of 16 in HSE06 were 0.12 to 2.3 eV where the measured activation energy is under 0.09, so a high one doesn't show that the real capture is slow."], "members": [{"member": "v_Ge–O_i", "note": "Its own record has further notes. HSE06's and DD-r²SCAN's rest on an extended curve."}, {"member": "v_Si–O_i", "note": "Its own record has further notes. HSE06's is 0.4 to 0.6, by where the extension begins."}, {"member": "H_i–O_i", "note": "0 is never the stable charge. Its own record has further notes. HSE06's, DD-r²SCAN's and r²SCAN's rest on an extended curve.", "HSE06": 0.01, "DD-r²SCAN": 0.01, "r²SCAN": 0.0}, {"member": "F_i–O_i", "note": "0 is never the stable charge. HSE06's, DD-r²SCAN's, HISS's and r²SCAN's rest on an extended curve.", "HSE06": 0.01, "DD-r²SCAN": 0.01, "HISS": 0.0, "r²SCAN": 0.03}]}]}